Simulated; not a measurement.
{"formula": "C10H8Cl2MnN2", "space_group": "Pban", "property": "dielectric response", "method": {"name": "r²SCAN+rVV10 finite displacements for the vibrations and the Born charges, by forces and Berry phases, and HSE06 perturbation theory for the electronic permittivity, at 0 K, in its magnetic order", "program": "dft", "known_error": "In our tests of this method on magnetic insulators in which HSE06 gave a value, most of them with a U, the electronic permittivity was typically 5% from the measured one (12 crystals, whose mean errors reached 10%), and the static one typically 7% (15, many measured at room temperature, whose mean errors reached 21%), but no tested crystal was molecular or hydrogen-bonded or was made of layers or chains."}, "notes": ["Perturbation theory here doesn't take r²SCAN with spin, so the electronic permittivity is HSE06's, on the same structure.", "Harmonic stretches of bonds to H lie several per cent above the real ones.", "Any group that turns in the real crystal, and would add to the static permittivity, is held here in one orientation.", "The indices and the reflectance, at normal incidence, hold well below the gap and above the vibrations, and the polarisability is by Clausius and Mossotti's relation. A single permittivity is a mean over directions, and the single index and the reflectance follow from the mean electronic permittivity. The principal indices are listed lowest first, and the birefringence is their spread.", "Tensors have x along a and y in the plane of a and b, and a Born tensor is that of the atom at its site's listed position, with a row for each direction of the field. An element's sites are numbered in the structure's order.", "The listed frequencies are harmonic, at Γ and transverse, with each degenerate set given once. Stability away from Γ wasn't calculated.", "The remaining notes are on the crystal's structure and ground state.", "Without a U, the gap in r²SCAN+rVV10 of a compound with moments on an open d shell can be several times too narrow.", "r²SCAN+rVV10 can choose the wrong magnetic order, or give one to a crystal that really has none."], "caution": "Some of these results are doubtful; see the notes after them.", "structure": {"origin_choice": 2, "cell": {"a": 11.564, "b": 11.894, "c": 3.632}, "sites": [["N", "4g", 0.0557, 0.25, 0], ["H", "8m", 0.0468, 0.0844, 0.1616], ["H", "8m", 0.1671, 0.576, 0.1669], ["Mn", "2a", 0.25, 0.25, 0], ["C", "4g", 0.6864, 0.25, 0], ["C", "8m", 0.0043, 0.6573, 0.0869], ["C", "8m", 0.1238, 0.6533, 0.0887], ["Cl", "4j", 0.25, 0.1013, 0.5]], "relaxed_in": "r²SCAN+rVV10", "starting_structure": "a measured one from the Crystallography Open Database"}, "values": {"static_permittivity": 4.44, "electronic_permittivity": 3.09, "ionic_permittivity": 1.35, "refractive_index": 1.76, "principal_refractive_indices": [1.591, 1.747, 1.92], "birefringence": 0.329, "reflectance_below_the_gap": 0.075, "electronic_polarisability_Å3_per_formula_unit": 24.5, "static_permittivity_tensor": [[4.98, 0, 0], [0, 3.93, 0], [0, 0, 4.42]], "electronic_permittivity_tensor": [[3.69, 0, 0], [0, 3.05, 0], [0, 0, 2.53]], "born_charges_e": [{"site": "N", "mean": -0.75, "tensor": [[-1.31, 0, 0], [0, -0.48, 0.03], [0, 0.03, -0.44]]}, {"site": "H1", "mean": 0.12, "tensor": [[0.16, 0.02, 0.01], [0.07, 0.06, 0.07], [0.04, 0.04, 0.15]]}, {"site": "H2", "mean": 0.18, "tensor": [[0.1, -0.01, 0.01], [-0.02, 0.26, -0.03], [0.02, -0.04, 0.2]]}, {"site": "Mn", "mean": 2.44, "tensor": [[2.71, 0, 0], [0, 1.94, 0], [0, 0, 2.66]]}, {"site": "C1", "mean": 0.28, "tensor": [[0.58, 0, 0], [0, 0.2, 0.05], [0, 0.08, 0.06]]}, {"site": "C2", "mean": 0.24, "tensor": [[0.51, -0.13, 0.02], [0.35, 0.18, -0.1], [-0.09, -0.07, 0.03]]}, {"site": "C3", "mean": -0.29, "tensor": [[-0.6, -0.09, 0.06], [-0.34, -0.16, 0.02], [0.12, 0.05, -0.12]]}, {"site": "Cl", "mean": -1.26, "tensor": [[-0.97, 0, 0.01], [0, -1.36, 0], [-0.02, 0, -1.46]]}], "infrared_active_frequencies_cm-1": [51, 70, 77, 118, 120, 134, 141, 148, 160, 181, 202, 216, 236, 285, 388, 395, 506, 576, 640, 672, 690, 754, 771, 823, 875, 887, 994, 1002, 1007, 1025, 1066, 1098, 1132, 1137, 1241, 1294, 1310, 1357, 1365, 1442, 1452, 1518, 1562, 1593, 1638, 3156, 3158, 3162, 3170, 3172, 3173], "permittivity_that_each_adds": [0.03, 0.0, 0.02, 0.02, 0.04, 0.05, 0.0, 0.19, 0.2, 0.38, 0.06, 0.11, 0.16, 0.0, 0.0, 0.0, 0.02, 0.0, 0.02, 0.0, 0.0, 0.0, 0.0, 0.01, 0.0, 0.0, 0.0, 0.0, 0.0, 0.0, 0.0, 0.0, 0.0, 0.0, 0.0, 0.0, 0.0, 0.0, 0.0, 0.0, 0.0, 0.0, 0.0, 0.0, 0.01, 0.0, 0.0, 0.0, 0.0, 0.0, 0.0], "other_optical_frequencies_cm-1": [34, 39, 53, 79, 81, 82, 90, 96, 114, 118, 134, 147, 155, 163, 183, 208, 209, 214, 218, 241, 284, 357, 359, 388, 394, 395, 398, 509, 584, 640, 671, 684, 753, 771, 789, 789, 834, 884, 892, 897, 902, 992, 997, 1006, 1007, 1010, 1025, 1031, 1038, 1063, 1098, 1102, 1102, 1129, 1138, 1255, 1256, 1262, 1294, 1310, 1320, 1320, 1360, 1370, 1447, 1458, 1521, 1542, 1544, 1563, 1594, 1642, 1642, 1642, 3158, 3159, 3163, 3163, 3164, 3171, 3172, 3174, 3175, 3175], "highest_polar_longitudinal_frequency_cm-1": 3173}, "ground_state": {"method": "r²SCAN+rVV10", "program": "dft", "energy_above_hull_meV_per_atom": 186, "magnetic_order": "antiferromagnetic"}, "notes_on_the_results": {"notes": ["Light that passes straight through the layers has indices of 1.591 and 1.920, which differ by 0.329.", "For a field straight across the layers the static permittivity is 3.93. Of the 1.35 that the ions add to the mean permittivity, 0.38 comes from the vibration at 181 cm⁻¹ (kinetic energy 59% Cl and 28% Mn), 0.20 from that at 160 cm⁻¹ (75% Cl, 11% Mn and 10% C) and 0.19 from that at 148 cm⁻¹ (40% C, 32% N and 21% Mn). The polar vibrations' mean frequency, weighted by what each adds and taken over inverse squares, is 177 cm⁻¹. That leaves out those under 120 cm⁻¹, which together add only 0.07.", "The lowest optical vibration's kinetic energy is 42% C, 24% Cl and 21% Mn, and the highest one's 91% H.", "The lowest vibration at Γ, at 34 cm⁻¹, is too near zero to tell whether the crystal would distort.", "Where the gap without exact exchange is narrow or closed, as it is here, HSE06's electronic permittivity can be far off.", "The structure's symmetry forbids piezoelectricity.", "For comparison, the crystal was relaxed again and calculated wholly in PBEsol, with a U of 3.9 eV on Mn, without dispersion forces. Its volume there is 4.0% larger. Its gap on the k-mesh is then 1.97 eV. That gives a mean electronic permittivity of 3.20 and a static one of 4.66, with the lowest vibration at 30 cm⁻¹. That relaxation, and any run in PBEsol with phonons or Berry phases, count in this record's times, but not in its values."]}, "run_times": {"this_property": ["r²SCAN+rVV10 finite-difference Γ-point phonons with their ground state (92 atoms, 24 k-points, spin-polarised): 50 min on 16 vCPUs (Intel Xeon).", "r²SCAN+rVV10 single point with Berry-phase polarisation, 36 runs (92 atoms, 80 k-points, spin-polarised): 81 s to 6.5 min each on 16 vCPUs, summing to 2.1 h.", "HSE06 single point (92 atoms, 12 k-points, spin-polarised): 4.5 min on 16 vCPUs (Intel Xeon).", "HSE06 DFPT permittivity and Born charges with their ground state (92 atoms, 12 k-points, further k-points of its own for the field's response, spin-polarised): 29 min on 32 vCPUs (Intel Xeon).", "PBEsol+U single point (92 atoms, 8 k-points, spin-polarised): 14 s on 16 vCPUs (AMD EPYC).", "PBEsol+U relaxation, 2 runs (92 atoms, spin-polarised): 33 s (54 k-points, 2 steps) and 48 s (8 k-points, 11 steps) on 16 vCPUs (AMD EPYC).", "PBEsol+U single point with band energies, 2 runs (92 atoms, 54 k-points, spin-polarised): 51 s (bands at 31 k-points) and 75 s (bands at 47 k-points) on 16 vCPUs (AMD EPYC).", "PBEsol+U DFPT Γ-point phonons, permittivity and Born charges with their ground state (92 atoms, 16 k-points, further k-points of its own for the field's response, spin-polarised): 11 min on 16 vCPUs (AMD EPYC).", "Together these used 67 vCPU-hours."]}}